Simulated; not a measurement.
{"formula": "Hg4CdTeSe4", "space_group": "I-4m2", "property": "relaxed structure and formation energy", "method": {"name": "r²SCAN+rVV10", "program": "our DFT code", "known_error": "On compounds with a large volume per atom in our tests, it missed measured formation enthalpies by 0.06 eV per atom and volumes by 1.7% on average. Its competing phases and elements may have used any of our builds. Put on one zero, their energies agreed within 0.13 meV per atom in nine of ten, but about one magnetic run in fifty ended in another state."}, "notes": ["A learned potential took the relaxation's first steps, and DFT finished it. No distortion of lower symmetry was looked for, except any that an order of spins or orbitals brings, so the crystal may be unstable against one.", "The values with spin–orbit coupling rest on a further run, with no atom moved. All the others leave it out. In our tests on six compounds, our DFT code and VASP differed by 0.01 eV per atom on average in the coupling's effect on the formation energy.", "The hull is built from a list of measured and predicted phases of these elements, in the same method. Most of those were relaxed by a learned potential and then loosely by DFT, which in a few left the potential's cell as it was.", "A label such as Hg1 counts that element's sites, in the structure's order.", "Our list of phases has no other structure of this formula, so none was compared."], "caution": "Some of these results are doubtful; see the notes after them.", "structure": {"cell": {"a": 4.404, "c": 30.912}, "sites": [["Hg", "4e", 0, 0, 0.1942], ["Hg", "4e", 0, 0, 0.4037], ["Cd", "2a", 0, 0, 0], ["Te", "2c", 0, 0.5, 0.25], ["Se", "4f", 0, 0.5, 0.0476], ["Se", "4f", 0, 0.5, 0.6452]], "relaxed_in": "r²SCAN+rVV10", "before_relaxation": {"source": "a calculated one, made by putting other elements into a structure from the Materials Project or the Crystallography Open Database and relaxing it with the learned potential PET-OMat", "space_group": "I-4m2", "cell": {"a": 4.479, "c": 31.641}, "sites": [["Hg", "4e", 0, 0, 0.1945], ["Hg", "4e", 0, 0, 0.4036], ["Cd", "2a", 0, 0, 0], ["Te", "2c", 0, 0.5, 0.25], ["Se", "4f", 0, 0.5, 0.0476], ["Se", "4f", 0, 0.5, 0.6453]]}}, "values": {"formation_energy_eV_per_atom": -0.307, "energy_above_hull_meV_per_atom": 23, "cohesive_energy_eV_per_atom": 2.07, "band_gap_eV": 0.0, "states_at_fermi_level_per_eV_per_atom": 0.006, "unenhanced_sommerfeld_coefficient_mJ_per_K2_per_mol_of_atoms": 0.014, "density_g_per_cm3": 7.52, "volume_Å3_per_atom": 29.98, "magnetic_order": "none", "formation_energy_with_spin_orbit_eV_per_atom": -0.318, "band_gap_with_spin_orbit_eV": 0.0, "states_at_fermi_level_with_spin_orbit_per_eV_per_atom": 0.0, "dimensions_of_bonding": 3, "is_polar": false, "nearest_neighbours_Å": {"Cd–Se": 2.65, "Hg–Se": 2.67, "Hg–Te": 2.8}, "neighbours": {"Hg1": "2 Se at 2.67 Å and 2 Te at 2.80 Å [HgSe₂Te₂ tetrahedron, angles 104 to 111°]", "Hg2": "4 Se at 2.67 Å [HgSe₄ tetrahedron]", "Cd": "4 Se at 2.65 Å [CdSe₄ tetrahedron]", "Te": "4 Hg at 2.80 Å", "Se1": "2 Cd at 2.65 Å and 2 Hg at 2.67 Å", "Se2": "4 Hg at 2.67 Å"}, "lowest_mixture_of_other_formulas": [{"formula": "HgSe", "space_group": "P3_221", "share_of_atoms": 0.6, "formation_energy_eV_per_atom": -0.254, "structure_is_from": "the Materials Project"}, {"formula": "CdSe", "space_group": "P6_3mc", "share_of_atoms": 0.2, "formation_energy_eV_per_atom": -0.726, "structure_is_from": "the Materials Project"}, {"formula": "HgTe", "space_group": "F-43m", "share_of_atoms": 0.2, "formation_energy_eV_per_atom": -0.161, "structure_is_from": "the Materials Project"}], "energy_above_that_mixture_meV_per_atom": 23}, "notes_on_the_results": {"notes": ["The states at the Fermi level are averaged over about 0.1 eV. The mesh of k-points doesn't resolve so few, so they and the Sommerfeld coefficient are only rough.", "Through its 2 Te and 2 Se, Hg1 shares corners with 12 Hg (Hg–Se/Te–Hg 104 to 112°). Through its 4 Se, Hg2 shares corners with 8 Hg (Hg–Se–Hg 109 to 111°) and 4 Cd. Through its 4 Se, Cd shares corners with 8 Hg and 4 Cd (Cd–Se–Cd 113°).", "The formation energy is relative to solid Hg, hcp Cd, trigonal Te and trigonal Se.", "The HgSe in the mixture lies 24 meV per atom below its usual form, which is in space group F-43m (COD 9000047).", "No lower state came from starting with parallel spins.", "Any gap is under 0.05 eV, as the valence and conduction bands touch or nearly do.", "With spin–orbit coupling it has no gap, as the valence and conduction bands touch. Without it there is none, as they touch.", "Its bands, in r²SCAN+rVV10, touch or overlap only slightly, and that functional can close a real gap."]}, "run_times": {"relaxation_and_ground_state": ["The learned potential PET-MAD, first guess at the structure, which DFT may not use (10 atoms): 15 s on 4 vCPUs (Intel Xeon).", "Our DFT code, r²SCAN+rVV10 single point, 5 runs (10 atoms): from 15 s (25 k-points, spin-polarised) to 47 s (128 k-points, spin-polarised, light settings) on 4 vCPUs, summing to 2.2 min.", "Our DFT code, r²SCAN+rVV10 relaxation (10 atoms, 144 k-points, 5 steps): 91 s on 4 vCPUs (Intel Xeon Platinum 8259CL).", "Our DFT code, r²SCAN+rVV10 single point with band energies, 2 runs (10 atoms, 243 k-points): 24 s (bands at 3 k-points) and 69 s (bands at 91 k-points) on 4 vCPUs (Intel Xeon 6975P-C).", "Our DFT code, r²SCAN+rVV10 single point with band energies (10 atoms, 243 k-points, bands at 245 k-points): 4 s on one H100 GPU.", "Our DFT code, r²SCAN+rVV10 single point with density of states (10 atoms, 81 k-points, 648-point k-mesh for the density of states): 49 s on 4 vCPUs (AMD EPYC 9R45).", "Our DFT code, r²SCAN+rVV10+SOC single point with density of states (10 atoms, 81 k-points, 648-point k-mesh for the density of states): 12 min on 4 vCPUs (Intel Xeon 6975P-C).", "Our DFT code, r²SCAN+rVV10+SOC single point with band energies (10 atoms, 81 k-points, bands at 9 k-points): 50 s on 4 vCPUs (AMD EPYC 9R45).", "Our DFT code, r²SCAN+rVV10+SOC single point with band energies (10 atoms, 81 k-points, with a search for the band edges over many further k-points): 3.0 min on 16 vCPUs (AMD EPYC).", "Together these used 2.1 vCPU-hours and 4 s of an H100."]}}